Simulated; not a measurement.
{"formula": "SrPtOsO6", "space_group": "P312", "property": "refractive index and optical absorption", "method": {"name": "r²SCAN by independent particles, moved to HSE06's gap, without excitons, local fields, phonons or spin–orbit coupling", "program": "dft", "known_error": "We have no test on magnets, and in our tests on 54 other crystals with direct gaps over 1.2 eV, it missed the refractive index measured below the gap by 3% on average."}, "notes": ["Spin–orbit coupling, which is left out, may change the gap and this spectrum.", "The onsets share the error of HSE06's gap. In our one test on a magnet of a 4d or 5d metal HSE06's gap was about 2 eV wider than the measured one, and in 44 magnetic insulators of 3d metals it missed by 0.7 eV on average.", "The remaining notes are on the crystal's structure and ground state.", "The ground state's two gaps alone don't show whether spin–orbit coupling has inverted the bands.", "The magnetic orders were compared without spin–orbit coupling, which is strong on Os, and can change which is lowest.", "r²SCAN can choose the wrong magnetic order, or give one to a crystal that really has none."], "caution": "Some of these results are doubtful; see the notes after them.", "values": {"refractive_index_at_long_wavelengths": 2.7, "electronic_permittivity": 7.32, "refractive_index_at_589_nm": 2.5, "refractive_index_at_589_nm_by_polarisation": {"across c": 2.7, "along c": 2.07}, "birefringence_at_long_wavelengths": 0.6, "birefringence_at_589_nm": 0.658, "abbe_number": null, "onset_of_direct_absorption_at_1_per_μm_eV": 1.43, "onset_above_band_gap_eV": 0.25, "onset_of_direct_absorption_at_10_per_μm_eV": 1.46, "direct_absorption_at_589_nm_per_μm": 0.11, "efficiency_of_an_ideal_solar_cell_0.5_μm_thick_by_direct_absorption_percent": 22.5}, "structure": {"cell": {"a": 5.267, "c": 5.267}, "sites": [["Sr", "1a", 0, 0, 0], ["Pt", "1d", "1/3", "2/3", 0.5], ["Os", "1f", "2/3", "1/3", 0.5], ["O", "6l", 0.3809, 0.0105, 0.2992]], "relaxed_in": "r²SCAN", "starting_structure": "a calculated one from the Alexandria database"}, "ground_state": {"method": "r²SCAN", "program": "dft", "energy_above_hull_meV_per_atom": 25, "magnetic_order": "ferromagnetic", "kind_of_order_is_decided_in_this_method": false}, "notes_on_the_results": {"notes": ["Every transition is moved up by 1.10 eV, which makes the least direct gap 1.43 eV, as in HSE06. The band gap in HSE06 is 1.18 eV, and without phonons nothing is absorbed between the two.", "The transition across r²SCAN's least direct gap, at Γ, is weak: its Kane energy 2|p|²/m is 0.01 eV, as a mean over polarisations (0.01 across c and 0.03 along c). No transition at that point up to 3.0 eV higher has a mean Kane energy of 1 eV. But absorption is strong just above that gap, so the transition across the least direct gap doesn't describe the edge.", "Up to 8 eV, the mean ε₂, smoothed by 0.1 eV, has peaks of 11 at 1.5 eV, 5.9 at 3.1 eV, 4.3 at 5.0 eV and 5.7 at 6.6 eV.", "Light of 589 nm lies above the direct gap, so the index there is the real part of a complex one, which we haven't tested and which can change fast with the wavelength. The mean index rises by 1.0079 from 656 to 486 nm, for an Abbe number of 1.5, which doesn't count, since the crystal absorbs at or near those wavelengths.", "Sunlight (AM1.5G) offers 40.9 mA/cm² above the band gap of 1.18 eV, of which a film 500 nm thick on a mirror, with no reflection at its front, absorbs 27.8 by direct transitions. With only the radiative loss of a perfect absorber with that gap, a film's efficiency would be 22.5%. That is as uncertain as the absorption near the edge.", "The shift exceeds the gap that it corrects, so the strength of the absorption near the edge is uncertain. Where that absorption is strong, the index is uncertain too, even at long wavelengths. In a magnet one shift for all transitions is crude, and those within an ion's own shell, which colour many such crystals, are missing. Its magnetic order, with its orbitals, has less symmetry than the given structure, and so adds to any difference between polarisations. Domains, or warmth, would average that part out. If p, d or f levels of Pt and Os form a band edge, spin–orbit coupling mixes them, which can brighten a weak or forbidden transition, though not one that parity forbids.", "The order of its spins splits polarisations that the given structure makes alike, so the spread of the onsets is unsure, and the birefringence may owe something to that order.", "HSE06 can hold up moments and open a false gap in a compound of a 4d or 5d metal that is really a metal, as many ruthenates and molybdates are.", "The remaining notes are on the crystal's structure and ground state.", "The magnetic order is undecided, since the lowest states are too close to rank with confidence.", "A distortion to a lower symmetry strains the crystal by up to 0.9% and shifts atoms by up to 0.05 Å, which is averaged out in the structure that is given.", "Without a U, the gap in r²SCAN of a compound with moments on an open d shell can be several times too narrow."]}, "run_times": {"this_property": ["HSE06 single point with band energies (9 atoms, 4×4×4 k-mesh, bands at 7 k-points, spin-polarised): 24 s on 16 vCPUs (AMD EPYC).", "r²SCAN single point with independent-particle optics (9 atoms, 300 k-points, 84 bands, k·p interpolation between the k-points, spin-polarised): 29 s on 16 vCPUs (AMD EPYC).", "r²SCAN single point with independent-particle optics (9 atoms, 300 k-points, 1 k-point for the optics, 27 empty bands, spin-polarised): 25 s on 16 vCPUs (AMD EPYC).", "Together these used 21 vCPU-minutes."]}}